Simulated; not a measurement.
{"formula": "Ba2SmNbO6", "space_group": "Fm-3m", "property": "refractive index and optical absorption", "method": {"name": "r²SCAN by independent particles, moved to HSE06's gap, without excitons, local fields, phonons or spin–orbit coupling", "program": "our DFT code"}, "notes": ["The 4f electrons of Sm are held in the core, so every transition from or to them is missing, and the real crystal can absorb light below these onsets.", "The onsets share the error of HSE06's gap. In our tests on 35 oxides of early transition metals to which it gave over 4 eV, HSE06's gap was always wider than the measured one, mostly an edge of absorption, by 1.0 eV on average.", "The remaining notes are on the crystal's structure and ground state.", "A real form can lie above another if it is made at high pressure or temperature. DFT can also misrank two forms, as r²SCAN puts rutile above anatase, and hcp Co above bcc.", "Sm is calculated as trivalent, with its 4f electrons held in the core, so their moment and levels are left out. Its PAW file is pslibrary's, regenerated with an added f projector that was set by agreement with VASP.", "Sm's empty 4f level may really lie below the conduction band, and narrow the gap.", "The gap in r²SCAN is usually too narrow, unless a real 4f level lies inside it."], "structure": {"cell": {"a": 8.566}, "sites": [["Ba", "8c", 0.25, 0.25, 0.25], ["Sm", "4a", 0, 0, 0], ["Nb", "4b", 0.5, 0.5, 0.5], ["O", "24e", 0.2673, 0, 0]], "relaxed_in": "r²SCAN", "starting_structure": "a calculated one from the Materials Project"}, "values": {"refractive_index_at_long_wavelengths": 2.05, "electronic_permittivity": 4.22, "refractive_index_at_589_nm": 2.1, "abbe_number": 30, "onset_of_direct_absorption_at_1_per_μm_eV": 4.66, "onset_above_band_gap_eV": 0.2, "onset_of_direct_absorption_at_10_per_μm_eV": 5.42, "direct_absorption_at_589_nm_per_μm": 0, "efficiency_of_an_ideal_solar_cell_0.5_μm_thick_by_direct_absorption_percent": 0.0}, "ground_state": {"method": "r²SCAN", "program": "our DFT code", "energy_above_hull_meV_per_atom": 9, "magnetic_order_without_4f_moments": "none"}, "notes_on_the_results": {"notes": ["Every transition is moved up by 0.95 eV, which makes the least direct gap 4.47 eV, as in HSE06. That is also its band gap.", "The transition across r²SCAN's least direct gap, at Γ, is forbidden or nearly so: its Kane energy 2|p|²/m is under 0.01 eV. The first transition at that point whose mean Kane energy is 1 eV or more lies 0.19 eV higher.", "Up to 11 eV, the mean ε₂, smoothed, has peaks of 7.0 at 6.3 eV, 4.9 at 8.0 eV, 5.2 at 9.3 eV and 6.2 at 10.5 eV.", "The remaining notes are on the crystal's structure and ground state.", "The crystal lies 9 meV per atom above another structure of this formula, one built by analogy with a form of Ba₂NdNbO₆, in space group C2/m."], "on_the_method": {"known_error": "We have no test with 4f electrons held in the core, and in our tests on 54 other crystals with direct gaps over 1.2 eV, it missed the refractive index measured below the gap by 3% on average."}}, "run_times": {"this_property": ["Our DFT code, HSE06 single point with band energies (10 atoms, 3×3×3 k-mesh, bands at 3 k-points): 25 s on 16 vCPUs (AMD EPYC).", "Our DFT code, r²SCAN single point with independent-particle optics, 2 runs (10 atoms, 5×5×5 k-mesh): 7 s (1 k-point for the optics, 39 empty bands) and 82 s (53 empty bands) on 4 vCPUs (AMD EPYC).", "Together these used 13 vCPU-minutes."]}}